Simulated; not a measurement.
{"material": "amorphous SiO₂/largely crystalline HfO₂ with an oxide layer of 75% Ce and 25% Ac", "family": "dipole layers between amorphous silica and largely crystalline hafnia", "design": {"dopant": "Ac", "codopant": "Ce", "share": 75}, "added_cations_1e14_per_cm2": {"Ac": 1.81, "Ce": 5.44}, "method": "Learned potentials made this structure. NEP89 quenched the two films, and PET-MAD relaxed them, and then, with every mass set to 25 u, melted the middle of the stack at 5000 K, held it at 3200 K for 4.5 ps, cooled it to 1400 K in 9 ps and then to 100 K, and relaxed it. r²SCAN at 500 eV (PAW, Γ point, dipole correction) then relaxed it for up to 12 steps, towards 0.12 eV/Å. Atoms tagged 0 stayed where the potentials put them, and those tagged 2 moved as one body. The undoped stacks' and crystalline oxides' values were calculated beforehand in the DFT code, with the same PAW files. A threshold shift is the vacuum step of a blank, which is the same stack with a layer of HfO₂, less this stack's.", "check_against_measurements": "This method missed its check: for six elements, differences between mean shifts were 0.32 V off, where 0.25 was allowed and predicting no change gives 0.44. That supports a large change's direction, and not its size. The other quantities are unchecked. No measured shift was compared for Ac. No measured shift was compared for Ce.", "limits": "There is no silicon channel, gate metal or fixed charge, and the layer was put at the interface by hand. The potentials have no explicit long-range electrostatics. PET-MAD's energies favour large dipoles more than r²SCAN's do, so it probably exaggerates differences between layers. The slab's free faces can set its gap. The melt's height is fixed by an assumed volume for each oxide, which the added thickness mostly repeats.", "note": "This is one small glass. Its step scatters from glass to glass by 0.6 to 1.2 V, depending on the layer, so only the mean of many is a prediction. A state's shares are as the DFT code divides it among the atoms, and another division would give other shares.", "zero_of_the_shifts": "The blank only adds HfO₂ to HfO₂, which should shift nothing, yet its vacuum step lies 0.26 ± 0.05 V from that of the stack with no layer, for an unknown cause. So the zero of these shifts is unsure by about that much, and those from the blank were mostly more negative than the measured ones.", "threshold_shift_of_all_cells_V": {"mean": -0.595, "standard_error": 0.069, "cells": 121, "mean_from_the_stack_with_no_layer": -0.328}, "left_out_of_the_mean_because": "the gap was under 0.2 eV", "r2SCAN": {"vacuum_step_hafnia_less_silica_eV": -0.212, "slab_gap_eV": 0.153, "highest_filled_state_shares": {"O": 0.95, "Si": 0.0, "Hf": 0.05, "Ac": 0.0, "Ce": 0.0}, "lowest_empty_state_shares": {"O": 0.03, "Si": 0.0, "Hf": 0.0, "Ac": 0.0, "Ce": 0.97}, "threshold_shift_V": -1.613, "largest_force_left_eV_per_angstrom": 0.07, "dopants": {"Ac": {"effective_coordination_number": 6.28, "oxygen_bond_angstrom": 2.569, "share_of_its_oxygens_on_Si": 0.08, "share_of_its_oxygens_on_Hf": 0.92}, "Ce": {"effective_coordination_number": 4.39, "oxygen_bond_angstrom": 2.192, "share_of_its_oxygens_on_Si": 0.62, "share_of_its_oxygens_on_Hf": 0.42}}, "Si_O_Si_bridges": 40, "oxygens_on_one_Si": 16, "O_O_bonds": 0}, "structure_from_the_learned_potentials": {"cell_angstrom": [10.5, 10.5, 30.0], "elements": "O Si O O O O O O Si Si O O O Si O O O Si O O Si O O O Si Si O Si Si Si Si O O O O O O Si Si O Si O Si O O O O O Si Si O O O Si O O O Si O O Si O Si O O Si Si O O O O O Hf O O O Hf O O O O O O O O O Hf O Hf O O O O O O O Hf O O O O O Hf O Hf O O O Hf O Hf Hf Hf O O O Hf O Hf Hf O O O Hf Hf O Hf O Hf O O Hf O O O Hf O Hf Hf Hf O Hf O O Ac O O O O O Ce Ce O O O Ce O O Ce O O O Ce O Ac O Ce", "tags": "11000011000111110101000110110001100010001001010111000100100101010110100021211122221122221212212211122111121222221212111121122122212211111212211111111111111111111111111", "positions_angstrom": [[8.857, 5.479, 14.518], [0.702, 1.242, 9.494], [7.84, 9.416, 5.906], [8.157, 5.403, 7.695], [1.144, 0.239, 6.153], [3.814, 4.537, 5.893], [7.282, 8.964, 10.476], [6.583, 0.852, 9.997], [5.002, 1.686, 6.428], [2.759, 5.348, 6.856], [5.724, 2.92, 5.682], [4.105, 4.161, 14.752], [4.761, 9.384, 10.567], [4.475, 8.549, 11.991], [0.197, 3.624, 12.674], [7.227, 0.019, 12.701], [7.448, 3.324, 9.204], [9.909, 2.494, 11.795], [1.737, 1.59, 8.275], [10.046, 0.976, 12.333], [8.158, 5.497, 6.068], [0.932, 2.723, 5.955], [3.029, 6.828, 6.274], [9.112, 5.044, 10.139], [10.121, 8.177, 11.917], [9.995, 9.21, 8.958], [10.024, 8.495, 10.371], [8.919, 6.826, 15.459], [6.322, 9.556, 6.472], [4.019, 7.942, 6.89], [8.679, 4.283, 8.746], [5.15, 5.618, 10.284], [0.22, 6.75, 12.342], [1.177, 5.092, 6.755], [6.14, 9.698, 8.09], [0.122, 8.522, 5.91], [7.768, 7.89, 15.047], [4.744, 5.787, 8.752], [5.435, 4.437, 6.137], [9.903, 0.354, 9.008], [5.554, 4.756, 14.381], [5.652, 0.36, 5.812], [0.051, 3.935, 6.533], [4.928, 9.768, 15.753], [9.838, 3.474, 7.927], [5.371, 2.859, 10.668], [8.956, 8.503, 7.946], [1.484, 0.376, 10.66], [1.019, 0.281, 12.227], [6.167, 2.332, 9.37], [4.578, 7.365, 8.327], [5.369, 8.294, 6.058], [9.338, 4.465, 5.579], [7.285, 9.027, 12.13], [8.583, 6.984, 5.668], [2.973, 9.179, 6.799], [0.064, 2.503, 10.292], [1.333, 9.26, 6.756], [5.412, 1.902, 7.974], [5.619, 5.386, 12.853], [9.041, 8.372, 6.324], [6.905, 7.839, 18.772], [1.845, 1.586, 6.655], [5.952, 8.232, 12.605], [5.596, 4.886, 7.699], [4.407, 5.544, 11.746], [6.131, 9.807, 9.709], [3.397, 1.702, 6.246], [0.662, 9.219, 12.636], [3.217, 5.222, 8.439], [0.969, 8.95, 8.313], [6.674, 5.241, 5.438], [6.566, 7.809, 24.135], [3.74, 7.062, 11.885], [0.022, 6.071, 24.509], [1.47, 6.108, 20.726], [8.068, 9.63, 19.274], [1.4, 2.505, 20.194], [2.464, 9.567, 24.556], [5.269, 9.558, 24.505], [2.783, 4.312, 22.732], [0.064, 4.322, 22.545], [6.721, 2.683, 20.583], [1.569, 0.3, 18.476], [2.465, 6.061, 24.55], [8.039, 0.812, 22.744], [6.565, 0.81, 24.132], [7.711, 9.563, 24.562], [0.399, 4.296, 20.341], [0.07, 0.814, 22.549], [4.21, 7.829, 18.858], [0.015, 2.574, 24.499], [2.789, 0.812, 22.741], [4.212, 0.586, 18.873], [5.32, 7.804, 22.547], [8.041, 7.817, 22.751], [2.959, 9.5, 19.295], [3.518, 9.246, 13.078], [4.15, 9.505, 20.934], [5.312, 4.308, 22.539], [2.459, 2.566, 24.551], [6.622, 9.539, 20.691], [5.5, 0.9, 20.416], [9.41, 9.556, 20.917], [3.416, 0.187, 14.726], [0.072, 7.828, 22.556], [1.615, 4.65, 18.668], [8.036, 4.318, 22.739], [3.903, 6.061, 23.022], [7.706, 2.563, 24.55], [9.154, 6.067, 23.035], [1.315, 4.315, 24.129], [2.881, 6.115, 19.257], [5.318, 0.805, 22.544], [9.417, 4.339, 19.006], [5.268, 6.054, 24.501], [5.564, 7.789, 20.42], [9.504, 0.722, 18.92], [0.311, 7.835, 20.461], [8.234, 6.103, 19.142], [5.264, 2.562, 24.498], [2.016, 9.285, 15.395], [8.425, 2.509, 17.067], [1.321, 7.817, 24.139], [1.316, 0.816, 24.133], [4.157, 6.102, 20.894], [3.905, 9.562, 23.027], [7.711, 6.06, 24.56], [9.149, 2.567, 23.025], [6.702, 6.027, 20.521], [0.021, 9.575, 24.52], [3.899, 2.562, 23.021], [4.233, 2.585, 20.835], [6.953, 0.855, 18.966], [8.074, 9.564, 17.167], [8.209, 2.514, 19.184], [9.451, 2.502, 20.875], [6.561, 4.311, 24.127], [0.356, 0.799, 20.407], [9.158, 9.567, 23.039], [2.79, 7.814, 22.744], [5.494, 4.304, 20.341], [1.481, 9.562, 20.727], [9.417, 6.161, 20.841], [0.105, 9.462, 17.002], [8.37, 2.996, 11.929], [3.301, 4.432, 12.066], [4.537, 1.51, 13.507], [6.978, 4.319, 18.559], [1.669, 7.864, 18.745], [1.836, 7.467, 14.085], [6.378, 8.472, 16.495], [6.622, 3.495, 14.319], [6.056, 5.683, 15.602], [2.699, 1.83, 15.69], [7.648, 4.144, 16.333], [10.364, 7.56, 15.427], [9.493, 7.943, 18.912], [6.238, 1.943, 12.498], [1.978, 1.018, 13.251], [8.508, 6.236, 16.964], [4.229, 4.583, 18.796], [2.455, 3.368, 13.795], [8.608, 8.149, 12.506], [2.873, 2.546, 18.163], [1.884, 5.577, 14.451], [9.016, 5.201, 12.288]]}, "structure_after_r2SCAN": {"cell_angstrom": [10.5, 10.5, 30.0], "elements": "O Si O O O O O O Si Si O O O Si O O O Si O O Si O O O Si Si O Si Si Si Si O O O O O O Si Si O Si O Si O O O O O Si Si O O O Si O O O Si O O Si O Si O O Si Si O O O O O Hf O O O Hf O O O O O O O O O Hf O Hf O O O O O O O Hf O O O O O Hf O Hf O O O Hf O Hf Hf Hf O O O Hf O Hf Hf O O O Hf Hf O Hf O Hf O O Hf O O O Hf O Hf Hf Hf O Hf O O Ac O O O O O Ce Ce O O O Ce O O Ce O O O Ce O Ac O Ce", "tags": "11000011000111110101000110110001100010001001010111000100100101010110100021211122221122221212212211122111121222221212111121122122212211111212211111111111111111111111111", "positions_angstrom": [[9.09, 5.806, 14.315], [0.72, 1.228, 9.482], [7.84, 9.416, 5.906], [8.157, 5.403, 7.695], [1.144, 0.239, 6.153], [3.814, 4.537, 5.893], [7.49, 9.043, 10.425], [6.654, 0.878, 9.974], [5.002, 1.686, 6.428], [2.759, 5.348, 6.856], [5.724, 2.92, 5.682], [4.312, 4.22, 14.822], [4.926, 9.32, 10.51], [4.706, 8.525, 11.941], [0.294, 3.613, 12.676], [7.316, 0.03, 12.665], [7.448, 3.324, 9.204], [10.014, 2.471, 11.807], [1.737, 1.59, 8.275], [10.174, 0.955, 12.344], [8.158, 5.497, 6.068], [0.932, 2.723, 5.955], [3.029, 6.828, 6.274], [9.168, 5.065, 10.099], [10.322, 8.18, 11.884], [9.995, 9.21, 8.958], [10.125, 8.468, 10.347], [9.186, 7.169, 15.281], [6.322, 9.556, 6.472], [4.019, 7.942, 6.89], [8.679, 4.283, 8.746], [5.204, 5.63, 10.266], [0.414, 6.734, 12.235], [1.177, 5.092, 6.755], [6.14, 9.698, 8.09], [0.122, 8.522, 5.91], [7.926, 8.136, 14.998], [4.744, 5.787, 8.752], [5.435, 4.437, 6.137], [9.903, 0.354, 9.008], [5.765, 4.728, 14.356], [5.652, 0.36, 5.812], [0.051, 3.935, 6.533], [5.326, 10.252, 15.584], [9.838, 3.474, 7.927], [5.388, 2.865, 10.653], [8.956, 8.503, 7.946], [1.555, 0.364, 10.596], [1.162, 0.281, 12.172], [6.169, 2.332, 9.355], [4.578, 7.365, 8.327], [5.369, 8.294, 6.058], [9.338, 4.465, 5.579], [7.481, 9.05, 12.088], [8.583, 6.984, 5.668], [2.973, 9.179, 6.799], [0.129, 2.499, 10.296], [1.333, 9.26, 6.756], [5.412, 1.902, 7.974], [5.749, 5.309, 12.801], [9.041, 8.372, 6.324], [7.67, 8.26, 18.578], [1.845, 1.586, 6.655], [6.193, 8.146, 12.484], [5.596, 4.886, 7.699], [4.515, 5.538, 11.747], [6.266, 9.82, 9.69], [3.397, 1.702, 6.246], [0.902, 9.204, 12.554], [3.217, 5.222, 8.439], [0.969, 8.95, 8.313], [6.674, 5.241, 5.438], [7.342, 8.208, 23.852], [3.897, 7.076, 11.943], [0.798, 6.469, 24.225], [2.242, 6.494, 20.45], [8.816, 10.019, 19.092], [2.154, 2.909, 19.919], [3.24, 9.965, 24.272], [6.045, 9.957, 24.221], [3.558, 4.71, 22.448], [0.839, 4.721, 22.262], [7.478, 3.046, 20.35], [2.289, 0.692, 18.252], [3.241, 6.459, 24.266], [8.814, 1.211, 22.461], [7.34, 1.208, 23.848], [8.486, 9.962, 24.278], [1.145, 4.7, 20.072], [0.845, 1.212, 22.265], [5.021, 8.27, 18.493], [0.79, 2.972, 24.216], [3.564, 1.21, 22.457], [4.982, 0.937, 18.562], [6.095, 8.202, 22.263], [8.817, 8.215, 22.467], [3.692, 9.892, 19.02], [3.846, 9.363, 12.983], [4.907, 9.887, 20.636], [6.088, 4.707, 22.256], [3.234, 2.964, 24.267], [7.381, 9.934, 20.478], [6.238, 1.284, 20.147], [10.191, 9.944, 20.637], [3.731, 0.27, 14.542], [0.847, 8.226, 22.272], [2.337, 5.06, 18.383], [8.811, 4.716, 22.455], [4.679, 6.459, 22.739], [8.482, 2.961, 24.267], [9.929, 6.465, 22.751], [2.091, 4.714, 23.845], [3.625, 6.501, 18.963], [6.094, 1.204, 22.26], [10.129, 4.728, 18.768], [6.044, 6.453, 24.217], [6.302, 8.18, 20.165], [10.231, 1.102, 18.654], [1.084, 8.221, 20.178], [8.972, 6.481, 18.902], [6.039, 2.96, 24.214], [2.516, 9.249, 15.267], [9.11, 2.896, 16.817], [2.096, 8.215, 23.855], [2.091, 1.214, 23.85], [4.914, 6.526, 20.59], [4.68, 9.96, 22.744], [8.486, 6.458, 24.276], [9.924, 2.965, 22.742], [7.454, 6.41, 20.252], [0.796, 9.973, 24.236], [4.675, 2.961, 22.737], [4.979, 2.97, 20.511], [7.696, 1.22, 18.716], [8.678, 9.983, 16.919], [8.959, 2.893, 18.959], [10.227, 2.886, 20.596], [7.336, 4.709, 23.844], [1.125, 1.188, 20.133], [9.933, 9.965, 22.756], [3.565, 8.213, 22.46], [6.243, 4.676, 20.072], [2.248, 9.948, 20.475], [10.194, 6.576, 20.554], [0.698, 9.94, 16.771], [8.49, 3.004, 11.904], [3.367, 4.477, 12.06], [4.619, 1.77, 13.375], [7.672, 4.635, 18.365], [2.446, 8.246, 18.492], [2.093, 7.462, 14.056], [6.835, 9.098, 16.543], [6.845, 3.487, 14.249], [6.362, 5.7, 15.482], [2.847, 1.891, 15.493], [8.062, 4.411, 16.174], [10.621, 7.909, 15.113], [10.244, 8.352, 18.602], [6.411, 2.021, 12.442], [2.126, 1.021, 13.173], [9.015, 6.5, 16.762], [4.978, 4.982, 18.515], [2.642, 3.362, 13.808], [8.824, 8.215, 12.498], [3.596, 2.944, 17.938], [1.987, 5.577, 14.471], [9.239, 5.23, 12.236]]}, "run_times": ["melt and quench of 2 cells with the learned potential PET-MAD, 64 runs (167 atoms): 2,176 to 5,663 s each on 4 vCPUs (AMD EPYC, Intel Xeon).", "r²SCAN relaxation, 126 runs (167 atoms): 623 to 8,731 s each on 16 vCPUs (AMD EPYC, Intel Xeon).", "HSE06 single point, 4 runs (167 atoms): 1,169 to 1,828 s each on 16 vCPUs (AMD EPYC, Intel Xeon).", "r²SCAN relaxation, with no result as it passed its time limit: 21,604 s on 16 vCPUs (Intel Xeon)."]}